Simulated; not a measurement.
{"material": "Co(0001) on LiYF₄(112) (scheelite structure)", "family": "metal films on oxides and halides", "design": {"metal": "Co(0001)", "substrate": "LiYF4(112)"}, "interface": "Co(0001) on LiYF₄(112) (scheelite structure)", "metal_structure": "hcp", "model": "A clean film on a clean face, at 0 K. It is strained to a common cell with at least six of its atoms to a layer, and never to a smaller one or a multiple of that, even where the two lattices match, so it usually meets the face at many different sites. The work of adhesion is the work to part them, or twice the metal's surface energy if that is less. The contact angle follows from it by the Young–Dupré equation.", "method": "r²SCAN+rVV10 with PAW at 450 eV, in the DFT code. The learned potential PET-MAD searched for the face's reconstruction and the film's placing, and DFT relaxed the lowest that it found, with the ceramic's lower half held and the film's outer layers rigid. There is no dipole correction. Each material's crystal and surface energy, and an insulator's band edges, were calculated once beforehand, and aren't among this design's timed runs.", "check_against_measurements": {"summary": "The work of adhesion was compared with published wetting, mostly read at second hand (Harding 1970, Ogino 1973, Li 1992, Gladkikh 2015, and others). Nearly all is of liquid drops, whose works were divided by 0.78, the median ratio of the liquids' measured tensions to the calculated surface energies. On 46 pairs, changes were 0.73 J/m² off, against 0.84 for predicting none, but changes of substrate alone were no better than predicting none, and Fe, Co and Ni on silica came out about 1 J/m² too low. So the least change is supported only for a change of metal. A single contact angle, fitted to all pairs, does better, at 0.60. Pairs that reacted in the laboratory were left out, though some are allowed here, such as Ti on MgO. The angle was not scored, and the height and the barrier are unchecked. Three pairs that were found later, on Y₂O₃ and BaTiO₃, were missed by 0.4 to 0.6 J/m², and leave those figures nearly as they are. Only 16 of the listed crystals were compared, so the rest are unchecked, as are films of Sb, Bi and compounds.", "properties": {"work of adhesion": {"bar": "missed, with an error in a change of 0.73 J/m² where at most 0.45 was allowed, and 73% of signs right where 80% were needed", "least_change_taken_as_resolved": "0.8 J/m²"}}, "failed": {"a work of adhesion's change between two substrates": "an error in a change of 0.68 J/m², against a bar of 0.45 and 0.60 for predicting no change"}}, "warnings": ["The pair was screened for reactions by a potential with no spin, which can miss this metal's."], "work_of_adhesion_J_per_m2": 0.54, "work_to_part_J_per_m2": 0.54, "work_to_part_before_sides_relax_J_per_m2": 0.76, "work_to_part_by_PET_MAD_J_per_m2": 0.54, "given_back_as_sides_relax_J_per_m2": {"film": 0.06, "ceramic": 0.15}, "contact_angle_degrees": 142, "metal_surface_energy_J_per_m2": 2.55, "ceramic_surface_energy_mean_of_both_faces_J_per_m2": 0.75, "first_layer_above_highest_ceramic_atom_angstrom": 2.1, "first_layer_to_nearest_ceramic_atom": {"Co–F": {"least_angstrom": 2.09, "mean_angstrom": 2.78, "film_atoms": 17, "film_atoms_near_the_least": 6, "near_means_within_angstrom": 0.35}, "Co–Li": {"least_angstrom": 3.22, "mean_angstrom": 3.73, "film_atoms": 17, "film_atoms_near_the_least": 7, "near_means_within_angstrom": 0.35}, "Co–Y": {"least_angstrom": 3.26, "mean_angstrom": 3.77, "film_atoms": 17, "film_atoms_near_the_least": 9, "near_means_within_angstrom": 0.35}}, "in_the_top_angstrom_of_a_cell_of_the_bare_face": "4 F", "area_angstrom2": 93.8, "film_principal_strains": [0.063, -0.0127], "angle_as_laid_between_film_shortest_in_plane_bond_and_face_shortest_repeat_degrees": 20.5, "k_mesh": [4, 2, 1], "electron_barrier_with_HSE06_edges_eV": 4.05, "ceramic_HSE06_gap_on_its_mesh_eV": 10.41, "barrier_range_over_the_middle_atoms_eV": 0.56, "barrier_definition": "The bulk's HSE06 conduction edge, lined up on the electrostatic potential at the slab's middle atoms, less the slab's r²SCAN+rVV10 Fermi level. The range is the span of those atoms' line-ups. That span is between single sites of a thin, relaxed slab, and isn't the mean's error. In 173 test designs the innermost atoms alone moved the mean by at most about 0.25 eV.", "bulk_HSE06_and_r2SCAN_edges_seconds_on_16_CPUs": 134, "crystals": ["LiYF₄ is indexed in I41/a, with a = 5.135 Å, c = 10.692 Å, as DFT relaxed it. It started from the Crystallography Open Database's entry 2001129, which PET-MAD relaxed first."], "structure_relaxed_by_PET_MAD": {"cell_angstrom": [[0.0, 6.462, 0.0], [-14.523, 0.0, 0.0], [0.0, 0.0, 26.989]], "elements": ["F", "F", "F", "F", "F", "F", "F", "F", "Li", "Li", "Li", "Li", "Y", "Y", "Y", "Y", "F", "F", "F", "F", "F", "F", "F", "F", "F", "F", "F", "F", "F", "F", "F", "F", "Li", "Li", "Li", "Li", "Y", "Y", "Y", "Y", "F", "F", "F", "F", "F", "F", "F", "F", "F", "F", "F", "F", "F", "F", "F", "F", "Li", "Li", "Li", "Li", "Y", "Y", "Y", "Y", "F", "F", "F", "F", "F", "F", "F", "F", "Co", "Co", "Co", "Co", "Co", "Co", "Co", "Co", "Co", "Co", "Co", "Co", "Co", "Co", "Co", "Co", "Co", "Co", "Co", "Co", "Co", "Co", "Co", "Co", "Co", "Co", "Co", "Co", "Co", "Co", "Co", "Co", "Co", "Co", "Co", "Co", "Co", "Co", "Co", "Co", "Co", "Co", "Co", "Co", "Co", "Co", "Co", "Co", "Co", "Co", "Co", "Co", "Co", "Co", "Co", "Co", "Co", "Co", "Co", "Co", "Co", "Co", "Co", "Co", "Co", "Co", "Co", "Co"], "positions_angstrom": [[-1.198, 0.809, 5.5], [-8.459, 0.809, 5.5], [-5.635, 1.029, 5.938], [-12.896, 1.029, 5.938], [-3.721, 5.167, 5.834], [-10.982, 5.167, 5.834], [-7.106, 4.51, 6.214], [-14.367, 4.51, 6.214], [-5.363, 5.692, 6.499], [-12.624, 5.692, 6.499], [-3.734, 2.269, 6.659], [-10.995, 2.269, 6.659], [-1.832, 5.529, 6.69], [-9.093, 5.529, 6.69], [-14.495, 2.245, 6.705], [-7.234, 2.245, 6.705], [-2.033, 3.228, 6.669], [-9.295, 3.228, 6.669], [-5.236, 2.961, 7.533], [-12.498, 2.961, 7.533], [-3.098, 0.779, 7.56], [-10.359, 0.779, 7.56], [-0.351, 0.409, 7.892], [-7.612, 0.409, 7.892], [-5.026, 5.452, 8.483], [-12.287, 5.452, 8.483], [-2.23, 5.169, 8.842], [-9.491, 5.169, 8.842], [-0.229, 3.07, 8.804], [-7.491, 3.07, 8.804], [-3.422, 2.619, 9.544], [-10.683, 2.619, 9.544], [-1.815, 3.574, 9.684], [-9.077, 3.574, 9.684], [0.0, 0.343, 9.683], [-7.261, 0.343, 9.683], [-5.446, 3.574, 9.684], [-12.707, 3.574, 9.684], [-3.631, 0.343, 9.683], [-10.892, 0.343, 9.683], [-5.652, 1.289, 9.844], [-12.92, 1.309, 9.872], [-1.631, 0.806, 10.62], [-8.873, 0.76, 10.585], [-6.894, 5.129, 10.549], [-14.121, 5.192, 10.511], [-4.094, 4.984, 10.925], [-11.338, 4.964, 10.914], [-1.392, 3.392, 11.516], [-8.648, 3.261, 11.536], [-5.859, 3.098, 11.806], [-13.084, 3.209, 11.881], [-3.876, 1.093, 11.979], [-11.119, 1.058, 11.934], [-6.997, 0.409, 12.594], [-14.315, 0.646, 12.598], [-5.529, 1.541, 12.749], [-12.718, 1.589, 12.746], [-3.668, 4.8, 12.753], [-10.96, 4.633, 12.784], [-1.869, 1.578, 12.807], [-9.074, 1.384, 12.752], [-14.527, 4.853, 12.636], [-7.269, 4.652, 12.691], [-2.021, 5.767, 12.866], [-9.299, 5.605, 12.804], [-5.32, 4.829, 13.7], [-12.608, 5.194, 13.646], [-3.048, 3.312, 13.645], [-10.236, 3.048, 13.651], [-0.354, 2.999, 13.769], [-7.455, 2.652, 13.72], [-2.115, 7.95, 15.811], [-1.243, 5.765, 15.717], [-0.438, 9.872, 15.682], [-4.69, 8.346, 15.751], [-3.749, 6.166, 15.765], [-3.029, 10.213, 15.619], [-7.319, 8.796, 15.655], [-6.468, 6.526, 15.727], [-5.533, 10.739, 15.65], [-9.979, 9.153, 15.623], [-8.972, 6.884, 15.752], [-8.094, 11.157, 15.811], [-12.409, 9.486, 15.786], [-11.53, 7.244, 15.74], [-10.587, 5.047, 15.831], [-14.108, 7.59, 15.734], [-13.192, 5.36, 15.632], [-3.318, 8.886, 17.593], [-2.457, 6.575, 17.622], [-1.632, 10.749, 17.528], [-5.896, 9.297, 17.527], [-5.03, 6.973, 17.588], [-4.145, 11.127, 17.551], [-8.497, 9.622, 17.554], [-7.548, 7.395, 17.563], [-6.682, 5.088, 17.586], [-11.005, 10.016, 17.6], [-10.154, 7.773, 17.562], [-9.287, 5.482, 17.643], [-13.602, 10.412, 17.563], [-12.723, 8.117, 17.6], [-11.89, 5.828, 17.602], [-0.71, 8.501, 17.602], [-14.388, 6.192, 17.546], [-2.152, 8.014, 19.485], [-1.297, 5.733, 19.485], [-0.443, 9.914, 19.485], [-4.714, 8.394, 19.485], [-3.86, 6.113, 19.485], [-3.006, 10.295, 19.485], [-7.277, 8.774, 19.485], [-6.423, 6.493, 19.485], [-5.569, 10.675, 19.485], [-9.84, 9.154, 19.485], [-8.986, 6.873, 19.485], [-8.132, 11.055, 19.485], [-12.403, 9.534, 19.485], [-11.549, 7.254, 19.485], [-10.694, 4.973, 19.485], [-14.111, 7.634, 19.485], [-13.257, 5.353, 19.485], [-3.291, 8.901, 21.489], [-2.436, 6.62, 21.489], [-1.582, 10.802, 21.489], [-5.853, 9.281, 21.489], [-4.999, 7.0, 21.489], [-4.145, 11.182, 21.489], [-8.416, 9.661, 21.489], [-7.562, 7.38, 21.489], [-6.708, 5.1, 21.489], [-10.979, 10.041, 21.489], [-10.125, 7.76, 21.489], [-9.27, 5.48, 21.489], [-13.542, 10.421, 21.489], [-12.688, 8.141, 21.489], [-11.833, 5.86, 21.489], [-0.728, 8.521, 21.489], [-14.396, 6.24, 21.489]]}, "structure_relaxed_by_DFT": {"cell_angstrom": [[0.0, 6.462, 0.0], [-14.523, 0.0, 0.0], [0.0, 0.0, 26.989]], "elements": ["F", "F", "F", "F", "F", "F", "F", "F", "Li", "Li", "Li", "Li", "Y", "Y", "Y", "Y", "F", "F", "F", "F", "F", "F", "F", "F", "F", "F", "F", "F", "F", "F", "F", "F", "Li", "Li", "Li", "Li", "Y", "Y", "Y", "Y", "F", "F", "F", "F", "F", "F", "F", "F", "F", "F", "F", "F", "F", "F", "F", "F", "Li", "Li", "Li", "Li", "Y", "Y", "Y", "Y", "F", "F", "F", "F", "F", "F", "F", "F", "Co", "Co", "Co", "Co", "Co", "Co", "Co", "Co", "Co", "Co", "Co", "Co", "Co", "Co", "Co", "Co", "Co", "Co", "Co", "Co", "Co", "Co", "Co", "Co", "Co", "Co", "Co", "Co", "Co", "Co", "Co", "Co", "Co", "Co", "Co", "Co", "Co", "Co", "Co", "Co", "Co", "Co", "Co", "Co", "Co", "Co", "Co", "Co", "Co", "Co", "Co", "Co", "Co", "Co", "Co", "Co", "Co", "Co", "Co", "Co", "Co", "Co", "Co", "Co", "Co", "Co", "Co", "Co"], "positions_angstrom": [[-1.198, 0.809, 5.5], [-8.459, 0.809, 5.5], [-5.635, 1.029, 5.938], [-12.896, 1.029, 5.938], [-3.721, 5.167, 5.834], [-10.982, 5.167, 5.834], [-7.106, 4.51, 6.214], [-14.367, 4.51, 6.214], [-5.363, 5.692, 6.499], [-12.624, 5.692, 6.499], [-3.734, 2.269, 6.659], [-10.995, 2.269, 6.659], [-1.832, 5.529, 6.69], [-9.093, 5.529, 6.69], [-14.495, 2.245, 6.705], [-7.234, 2.245, 6.705], [-2.033, 3.228, 6.669], [-9.295, 3.228, 6.669], [-5.236, 2.961, 7.533], [-12.498, 2.961, 7.533], [-3.098, 0.779, 7.56], [-10.359, 0.779, 7.56], [-0.351, 0.409, 7.892], [-7.612, 0.409, 7.892], [-5.026, 5.452, 8.483], [-12.287, 5.452, 8.483], [-2.23, 5.169, 8.842], [-9.491, 5.169, 8.842], [-0.229, 3.07, 8.804], [-7.491, 3.07, 8.804], [-3.422, 2.619, 9.544], [-10.683, 2.619, 9.544], [-1.815, 3.574, 9.684], [-9.077, 3.574, 9.684], [0.0, 0.343, 9.683], [-7.261, 0.343, 9.683], [-5.446, 3.574, 9.684], [-12.707, 3.574, 9.684], [-3.631, 0.343, 9.683], [-10.892, 0.343, 9.683], [-5.652, 1.297, 9.801], [-12.916, 1.306, 9.83], [-1.622, 0.818, 10.564], [-8.872, 0.784, 10.556], [-6.871, 5.155, 10.506], [-14.108, 5.189, 10.505], [-4.071, 4.969, 10.899], [-11.315, 4.955, 10.884], [-1.378, 3.394, 11.474], [-8.633, 3.319, 11.483], [-5.856, 3.115, 11.784], [-13.101, 3.172, 11.838], [-3.874, 1.054, 11.91], [-11.11, 1.05, 11.896], [-6.997, 0.49, 12.552], [-14.315, 0.631, 12.552], [-5.491, 1.576, 12.732], [-12.717, 1.567, 12.699], [-3.653, 4.75, 12.758], [-10.921, 4.679, 12.747], [-1.852, 1.578, 12.719], [-9.066, 1.474, 12.722], [-14.502, 4.826, 12.648], [-7.242, 4.72, 12.644], [-2.003, 5.76, 12.872], [-9.264, 5.675, 12.834], [-5.316, 4.95, 13.62], [-12.567, 5.206, 13.547], [-3.128, 3.169, 13.563], [-10.293, 3.082, 13.579], [-0.374, 2.968, 13.754], [-7.494, 2.774, 13.7], [-2.177, 7.955, 15.966], [-1.327, 5.721, 15.836], [-0.466, 9.864, 15.813], [-4.746, 8.416, 15.906], [-3.856, 6.146, 15.884], [-3.043, 10.223, 15.768], [-7.342, 8.845, 15.752], [-6.509, 6.576, 15.89], [-5.601, 10.762, 15.76], [-9.966, 9.21, 15.73], [-9.054, 6.93, 15.899], [-8.195, 11.17, 15.944], [-12.441, 9.538, 15.919], [-11.592, 7.283, 15.885], [-10.721, 5.042, 15.945], [-14.153, 7.585, 15.884], [-13.242, 5.35, 15.737], [-3.387, 8.853, 17.784], [-2.535, 6.536, 17.798], [-1.701, 10.725, 17.703], [-5.99, 9.239, 17.714], [-5.09, 6.942, 17.78], [-4.246, 11.102, 17.696], [-8.554, 9.605, 17.694], [-7.664, 7.357, 17.771], [-6.781, 5.052, 17.772], [-11.066, 10.013, 17.766], [-10.254, 7.748, 17.762], [-9.388, 5.458, 17.823], [-13.665, 10.41, 17.733], [-12.805, 8.114, 17.783], [-11.985, 5.832, 17.756], [-0.802, 8.487, 17.786], [-14.501, 6.183, 17.74], [-2.16, 8.049, 19.769], [-1.305, 5.768, 19.769], [-0.451, 9.95, 19.769], [-4.722, 8.429, 19.769], [-3.868, 6.148, 19.769], [-3.014, 10.33, 19.769], [-7.285, 8.809, 19.769], [-6.431, 6.528, 19.769], [-5.577, 10.71, 19.769], [-9.848, 9.189, 19.769], [-8.994, 6.908, 19.769], [-8.14, 11.09, 19.769], [-12.411, 9.57, 19.769], [-11.557, 7.289, 19.769], [-10.702, 5.008, 19.769], [-14.119, 7.669, 19.769], [-13.265, 5.388, 19.769], [-3.299, 8.936, 21.773], [-2.444, 6.655, 21.773], [-1.59, 10.837, 21.773], [-5.861, 9.316, 21.773], [-5.007, 7.035, 21.773], [-4.153, 11.217, 21.773], [-8.424, 9.696, 21.773], [-7.57, 7.415, 21.773], [-6.716, 5.135, 21.773], [-10.987, 10.076, 21.773], [-10.133, 7.796, 21.773], [-9.278, 5.515, 21.773], [-13.55, 10.456, 21.773], [-12.696, 8.176, 21.773], [-11.841, 5.895, 21.773], [-0.736, 8.556, 21.773], [-14.404, 6.275, 21.773]]}, "run_times": ["search of a film's placings with PET-MAD (140 atoms): 174 s on 16 vCPUs (AMD EPYC).", "r²SCAN+rVV10 relaxation of a slab (140 atoms): 703 s on 60 vCPUs (AMD EPYC).", "r²SCAN+rVV10 relaxation of a slab, 4 runs (68 to 72 atoms): 37 to 1,467 s each on 16 vCPUs (AMD EPYC).", "r²SCAN+rVV10 levels of a slab (140 atoms): 100 s on 60 vCPUs (AMD EPYC)."]}